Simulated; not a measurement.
{"formula": "InV2O6", "space_group": "C2", "property": "dielectric response", "method": {"name": "r²SCAN+U (U = 1 eV on V) finite displacements for the vibrations and the Born charges, by forces and Berry phases, and HSE06 perturbation theory for the electronic permittivity, at 0 K, in its magnetic order", "program": "dft", "known_error": "In our tests of this method on magnetic insulators in which HSE06 gave a value, most of them with a U, the electronic permittivity was typically 5% from the measured one (12 crystals, whose mean errors reached 10%), and the static one typically 7% (15, many measured at room temperature, whose mean errors reached 21%)."}, "notes": ["Perturbation theory here doesn't take r²SCAN with spin, so the electronic permittivity is HSE06's, on the same structure.", "The indices and the reflectance, at normal incidence, hold well below the gap and above the vibrations, and the polarisability is by Clausius and Mossotti's relation. A single permittivity is a mean over directions, and the single index and the reflectance follow from the mean electronic permittivity. The principal indices are listed lowest first, and the birefringence is their spread.", "Tensors have x along a and y in the plane of a and b, and a Born tensor is that of the atom at its site's listed position, with a row for each direction of the field. An element's sites are numbered in the structure's order.", "The listed frequencies are harmonic, at Γ and transverse, with each degenerate set given once, and a negative one is imaginary. Stability away from Γ wasn't calculated.", "The remaining notes are on the crystal's structure and ground state.", "r²SCAN+U can choose the wrong magnetic order, or give one to a crystal that really has none.", "A U can give moments to a compound with one d electron that really has none, as it does the metal SrVO₃, and VO₂, whose ions really pair.", "With a U, an order of the d orbitals can distort a crystal far more than it really does."], "caution": "Some of these results are doubtful; see the notes after them.", "structure": {"cell": {"a": 4.894, "b": 8.614, "c": 4.609, "beta": 91.53}, "sites": [["In", "2a", 0, 0, 0], ["V", "2b", 0, 0.3445, 0.5], ["V", "2b", 0, 0.6643, 0.5], ["O", "4c", 0.1394, 0.4908, 0.2685], ["O", "4c", 0.1798, 0.1744, 0.2826], ["O", "4c", 0.1848, 0.8215, 0.2751]], "relaxed_in": "r²SCAN+U (U = 1 eV on V)", "starting_structure": "a calculated one from the Alexandria database"}, "values": {"static_permittivity": null, "electronic_permittivity": 5.97, "ionic_permittivity": null, "refractive_index": 2.44, "principal_refractive_indices": [2.156, 2.516, 2.633], "birefringence": 0.477, "reflectance_below_the_gap": 0.176, "electronic_polarisability_Å3_per_formula_unit": 14.5, "static_permittivity_tensor": null, "electronic_permittivity_tensor": [[6.84, 0, 0.44], [0, 6.33, 0], [0.44, 0, 4.73]], "born_charges_e": [{"site": "In", "mean": 4.23, "tensor": [[4.1, 0, 0.55], [0, 3.58, 0], [0.03, 0, 5.0]]}, {"site": "V1", "mean": 7.06, "tensor": [[8.12, 0, 0.24], [0, 8.64, 0], [0.33, 0, 4.43]]}, {"site": "V2", "mean": 4.86, "tensor": [[7.45, 0, 1.51], [0, 4.49, 0], [1.01, 0, 2.64]]}, {"site": "O1", "mean": -2.51, "tensor": [[-2.23, -0.1, 0.85], [0.1, -3.36, -0.2], [0.84, 0.59, -1.93]]}, {"site": "O2", "mean": -2.93, "tensor": [[-4.03, 0.82, -0.82], [0.9, -2.76, -0.58], [-0.67, -0.71, -2.0]]}, {"site": "O3", "mean": -2.64, "tensor": [[-3.58, -0.62, -1.18], [-1.01, -2.24, 0.55], [-0.86, 0.59, -2.11]]}], "infrared_active_frequencies_cm-1": [-142, 141, 191, 193, 209, 209, 261, 274, 326, 349, 396, 396, 404, 411, 456, 492, 508, 537, 538, 592, 605, 647, 678, 742], "permittivity_that_each_adds": null, "other_optical_frequencies_cm-1": [], "highest_polar_longitudinal_frequency_cm-1": 835}, "ground_state": {"method": "r²SCAN+U", "program": "dft", "energy_above_hull_meV_per_atom": 57, "magnetic_order": "ferromagnetic"}, "notes_on_the_results": {"notes": ["The static permittivity is too unsure to count as a result. A vibration at Γ is imaginary, at 142i cm⁻¹, so in r²SCAN+U the crystal would distort, unless zero-point motion or heat holds it. The ions' response holds only at a minimum. Moving the atoms along the vibration at 142i cm⁻¹ would lower the space group to P1. From the electrons and the real vibrations alone, the static permittivity would be 58.8 along b, and from 14.2 to 77.4 in the plane of a and c, with a mean of 50.1. That leaves out a polar vibration that came out imaginary or at zero, so a real crystal's value may be far higher for a field along that vibration's dipole.", "The lowest optical vibration's kinetic energy is 81% V and 17% O, and the highest one's 99% O.", "By site, the lowest vibration's kinetic energy is 44% V1, 37% V2 and 12% O2.", "Where the gap without exact exchange is narrow or closed, as it is here, HSE06's electronic permittivity can be far off.", "For comparison, the crystal was relaxed again and calculated wholly in PBEsol, with a U of 2.4 eV on V. Its volume there is 0.5% smaller. Its gap on the k-mesh is then 0.58 eV. That gives a mean electronic permittivity of 8.95 and no firm static one, with the lowest vibration at 136i cm⁻¹. That relaxation, and any run in PBEsol with phonons or Berry phases, count in this record's times, but not in its values.", "The remaining notes are on the crystal's structure and ground state.", "The crystal's relaxation began in space group P-31m with 9 atoms in the primitive cell, and didn't keep that symmetry."]}, "run_times": {"this_property": ["r²SCAN+U finite-difference Γ-point phonons with their ground state (9 atoms, 448 k-points, spin-polarised): 6.0 min on 16 vCPUs (AMD EPYC).", "r²SCAN+U single point with Berry-phase polarisation, 28 runs (9 atoms, 8×8×8 k-mesh, spin-polarised): 12 to 33 s each on 16 vCPUs (AMD EPYC), summing to 12 min.", "HSE06 single point (9 atoms, 90 k-points, spin-polarised): 1.9 min on 16 vCPUs (AMD EPYC).", "HSE06 DFPT permittivity and Born charges with their ground state (9 atoms, 90 k-points, further k-points of its own for the field's response, spin-polarised): 4.3 min on 16 vCPUs (AMD EPYC).", "PBEsol+U single point, 5 runs (9 atoms, spin-polarised): from 7 s (60 k-points, light settings) to 28 s (8×8×8 k-mesh) on 4 vCPUs (AMD EPYC), summing to 61 s.", "PBEsol+U search for the lowest filling of the orbitals, 2 runs (9 atoms, 36 k-points, spin-polarised, light settings): 5 to 20 s each on 4 vCPUs (AMD EPYC).", "PBEsol+U relaxation, 2 runs (9 atoms, spin-polarised): 15 s (448 k-points, 2 steps) and 22 s (192 k-points, 10 steps) on 16 vCPUs (AMD EPYC).", "PBEsol+U single point with band energies (9 atoms, 448 k-points, bands at 333 k-points, spin-polarised): 22 s on 16 vCPUs (AMD EPYC).", "PBEsol+U single point with band energies, 2 runs (9 atoms, 448 k-points, spin-polarised): 27 s (bands at 30 k-points) and 29 s (bands at 36 k-points) on 4 vCPUs (AMD EPYC).", "PBEsol+U DFPT Γ-point phonons, permittivity and Born charges with their ground state (9 atoms, 448 k-points, further k-points of its own for the field's response, spin-polarised): 1.9 min on 16 vCPUs (AMD EPYC).", "Together these used 7.3 vCPU-hours."]}}